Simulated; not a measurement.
{"formula": "Ba4La2RuSbO12", "space_group": "C2/m", "property": "effective masses", "method": {"name": "r²SCAN without spin–orbit coupling or phonons, as the bare bands' conductivity masses, averaged over each edge's carriers at 300 K", "program": "The DFT code and BoltzTraP2 26.3.1", "known_error": "We have no test on magnets or on bands as narrow as its holes', whose masses depend strongly on the functional, and whose real carriers often hop as small polarons."}, "notes": ["A carrier's mass is the harmonic mean over directions.", "The distance to the next band is the least at one k-point, among the states within 0.1 eV of the edge.", "Spin–orbit coupling on its heavy atoms can change the masses markedly.", "The moments are held in their order, which a real crystal may have lost at 300 K. Another order, even of nearly the same energy, can halve or double a heavy mass.", "Values are capped at 50 mₑ. A heavier mass is only rough, and the interpolation's noise can make it far too light.", "The calculated cell is nearly 4 copies of a smaller one. That folds the bands, so the next band can be the same one, brought from another wavevector.", "The remaining notes are on the crystal's structure and ground state.", "The magnetic orders were compared without spin–orbit coupling, which is strong on Ru, and can change which is lowest.", "r²SCAN can choose the wrong magnetic order, or give one to a crystal that really has none."], "caution": "Some of these results are doubtful; see the notes after them.", "structure": {"cell": {"a": 10.494, "b": 6.062, "c": 10.58, "beta": 108.97}, "sites": [["Ba", "4i", 0.1222, 0, 0.371], ["Ba", "4i", 0.3707, 0, 0.1155], ["La", "4i", 0.2511, 0, 0.7482], ["Ru", "2a", 0, 0, 0], ["Sb", "2d", 0, 0.5, 0.5], ["O", "4i", 0.0932, 0, 0.8659], ["O", "4i", 0.4212, 0, 0.6479], ["O", "8j", 0.1245, 0.2279, 0.1009], ["O", "8j", 0.131, 0.2678, 0.5952]], "relaxed_in": "r²SCAN", "starting_structure": "a calculated one from the Materials Project"}, "values": {"electron_mass_mₑ": 2.9, "electron_masses_by_direction_mₑ": {"along b": 0.98, "at 18° from the normal to the ab plane": "over 50", "at 18° from a": "over 50"}, "electron_density_of_states_mass_mₑ": 4.8, "effective_density_of_conduction_states_at_300_K_per_cm3": 2.6e+20, "distance_to_the_next_conduction_band_of_its_spin_eV": 0.15, "hole_mass_mₑ": 4.6, "hole_masses_by_direction_mₑ": {"along b": 1.6, "along a": "over 50", "normal to the ab plane": "over 50"}, "hole_density_of_states_mass_mₑ": 7.3, "effective_density_of_valence_states_at_300_K_per_cm3": 5e+20, "distance_to_the_next_valence_band_of_its_spin_eV": 0.03}, "ground_state": {"method": "r²SCAN", "program": "dft", "energy_above_hull_meV_per_atom": 0, "magnetic_order": "antiferromagnetic"}, "notes_on_the_results": {"notes": ["Electrons: 0.98 mₑ along b, 57 at 18° from the normal to the ab plane and 120 at 18° from a, with a harmonic mean of 2.87. Their density-of-states mass, with all bands and valleys, is 4.75 mₑ. At the edge's own wavevector, the next band of its spin lies 0.26 eV higher. Among the states within 0.1 eV of the edge, that vertical distance falls to about 0.15 eV.", "Holes: 1.58 mₑ along b, 61 along a and 250 normal to the ab plane, with a harmonic mean of 4.59. Their density-of-states mass, with all bands and valleys, is 7.32 mₑ. At the edge's own wavevector, the next band of its spin lies 0.18 eV lower. Among the states within 0.1 eV of the edge, that vertical distance falls to about 0.03 eV.", "The gap of these bands, 1.54 eV, is well under HSE06's, 2.84, so their edges may be other states than the real ones, or have other shapes.", "The remaining notes are on the crystal's structure and ground state.", "The crystal's relaxation began in space group P-1 with 20 atoms in the primitive cell, and ended within 0.03 Å of the higher symmetry of space group C2/m.", "A non-collinear magnetic order, of which none was calculated, is likely to be lower.", "Without a U, the gap in r²SCAN of a compound with moments on an open d shell can be several times too narrow."]}, "run_times": {"this_property": ["r²SCAN single point with band energies, 8 runs (40 atoms, 72 k-points, spin-polarised): from 51 s (bands at 1 k-point) to 6.1 min (bands at 304 k-points) on 16 vCPUs (AMD EPYC), summing to 24 min.", "BoltzTraP2, band interpolation and Boltzmann transport (40 atoms, 12 bands, 582 irreducible k-points): 6 s on 4 vCPUs (AMD EPYC).", "Together these used 6.5 vCPU-hours."]}}